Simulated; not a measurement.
{"formula": "Sc2TaC3", "space_group": "C2/m", "property": "relaxed structure and formation energy", "method": {"name": "r²SCAN", "program": "dft", "known_error": "On alloys and other crystals with few anions or none in our tests, it missed measured formation enthalpies by 0.05 eV per atom and volumes by 1.5% on average. Its competing phases and elements may have used any of our builds. Put on one zero, their energies agreed within 0.13 meV per atom in nine of ten, but about one magnetic run in fifty ended in another state."}, "notes": ["A learned potential took the relaxation's first steps, and DFT finished it. No distortion of lower symmetry was looked for, except any that an order of spins or orbitals brings, so the crystal may be unstable against one.", "The values with spin–orbit coupling rest on a further run, with no atom moved. All the others leave it out.", "The hull is built from a list of measured and predicted phases of these elements, in the same method. Most of those were relaxed by a learned potential and then loosely by DFT, which in a few left the potential's cell as it was.", "In our tests the cohesive energies of 22 transition metals missed by 0.4 eV per atom on average, and a compound carries its elements' errors in proportion.", "The states at the Fermi level are averaged over about 0.1 eV.", "A label such as Sc1 counts that element's sites, in the structure's order.", "The formation energy is relative to hcp Sc (ferromagnetic in r²SCAN, unlike the real metal; the moments lower that metal by about 40 meV per Sc atom), bcc Ta and graphite.", "Our list of phases has no other structure of this formula, so none was compared."], "values": {"formation_energy_eV_per_atom": -0.684, "energy_above_hull_meV_per_atom": 69, "cohesive_energy_eV_per_atom": 7.16, "band_gap_eV": 0.0, "states_at_fermi_level_per_eV_per_atom": 0.4, "unenhanced_sommerfeld_coefficient_mJ_per_K2_per_mol_of_atoms": 0.94, "density_g_per_cm3": 7.08, "volume_Å3_per_atom": 12.0, "magnetic_order": "none", "formation_energy_with_spin_orbit_eV_per_atom": -0.682, "band_gap_with_spin_orbit_eV": 0.0, "states_at_fermi_level_with_spin_orbit_per_eV_per_atom": 0.4, "dimensions_of_bonding": 3, "is_polar": false, "nearest_neighbours_Å": {"Ta–C": 2.21, "Sc–C": 2.27}, "neighbours": {"Sc1": "6 C (2 at 2.27 and 4 at 2.36 Å), 8 Sc (4 at 3.23 and 4 at 3.24 Å) and 4 Ta at 3.25 Å [ScC₆ octahedron, angles 86 to 94°]", "Sc2": "6 C (4 at 2.30 and 2 at 2.31 Å), 6 Ta (2 at 3.22 and 4 at 3.24 Å) and 6 Sc at 3.24 Å [ScC₆ octahedron, angles 87 to 93°]", "Sc3": "6 C (2 at 2.29, 2 at 2.35 and 2 at 2.36 Å), 8 Sc (1 at 3.21, 2 at 3.23 and 5 at 3.24 Å) and 4 Ta (2 at 3.24 and 2 at 3.25 Å) [ScC₆ octahedron, angles 86 to 94°]", "Ta": "6 C (2 at 2.21, 2 at 2.22 and 2 at 2.23 Å), 9 Sc (1 at 3.22, 4 at 3.24 and 4 at 3.25 Å) and 3 Ta (2 at 3.22 and 1 at 3.25 Å) [TaC₆ octahedron]", "C1": "2 Ta at 2.23 Å and 4 Sc (1 at 2.27, 1 at 2.31 and 2 at 2.35 Å)", "C2": "2 Ta at 2.21 and 2.22 Å and 4 Sc (1 at 2.29, 1 at 2.30 and 2 at 2.36 Å)"}, "lowest_mixture_of_other_formulas": [{"formula": "ScTaC2", "space_group": "R-3m", "share_of_atoms": 0.667, "formation_energy_eV_per_atom": -0.829, "structure_is_from": "OQMD"}, {"formula": "Sc15C19", "space_group": "P4/mnc", "share_of_atoms": 0.183, "formation_energy_eV_per_atom": -0.563, "structure_is_from": "the Materials Project"}, {"formula": "Sc4C3", "space_group": "I-43d", "share_of_atoms": 0.15, "formation_energy_eV_per_atom": -0.641, "structure_is_from": "the Materials Project"}], "energy_above_that_mixture_meV_per_atom": 69}, "structure": {"cell": {"a": 5.599, "b": 9.697, "c": 5.627, "beta": 109.47}, "sites": [["Sc", "2a", 0, 0, 0], ["Sc", "2d", 0, 0.5, 0.5], ["Sc", "4g", 0, 0.3344, 0], ["Ta", "4h", 0, 0.1675, 0.5], ["C", "4i", 0.2341, 0, 0.7382], ["C", "8j", 0.2485, 0.1727, 0.2642]], "relaxed_in": "r²SCAN", "before_relaxation": {"source": "a calculated one from the Alexandria database", "space_group": "C2/m", "cell": {"a": 5.608, "b": 9.71, "c": 5.638, "beta": 109.37}, "sites": [["Sc", "2a", 0, 0, 0], ["Sc", "2d", 0, 0.5, 0.5], ["Sc", "4g", 0, 0.3345, 0], ["Ta", "4h", 0, 0.1673, 0.5], ["C", "4i", 0.2357, 0, 0.7389], ["C", "8j", 0.249, 0.1721, 0.2631]]}}, "notes_on_the_results": {"notes": ["Through their 6 C, Sc1 and Sc3 each share edges with 8 Sc and 4 Ta, and corners with 2 Sc (Sc–C–Sc 175 to 176°) and 4 Ta. Through its 6 C, Sc2 shares edges with 6 Sc and 6 Ta, and corners with 6 Sc (Sc–C–Sc 175 to 176°). Through its 6 C, Ta shares edges with 9 Sc and 3 Ta, and corners with 6 Sc.", "The relaxed crystal is itself among the listed phases, one from Alexandria.", "No lower state came from starting with parallel spins."]}, "run_times": {"relaxation_and_ground_state": ["The learned potential PET-MAD, first guess at the structure, which DFT may not use (12 atoms): 13 s on 4 vCPUs (Intel Xeon).", "r²SCAN single point, 2 runs (12 atoms): 6 s (240 k-points, light settings) and 7 s (4×4×4 k-mesh, spin-polarised) on 4 vCPUs (AMD EPYC).", "r²SCAN single point, 3 runs (12 atoms): from 5 s (240 k-points, spin-polarised, light settings) to 10 s (600 k-points) on 16 vCPUs (AMD EPYC), summing to 22 s.", "r²SCAN relaxation (12 atoms, 256 k-points, 5 steps): 11 s on 16 vCPUs (AMD EPYC).", "r²SCAN single point with band energies (12 atoms, 288 k-points, bands at 452 k-points): 11 s on 16 vCPUs (AMD EPYC).", "r²SCAN single point with density of states (12 atoms, 135 k-points, 1,080-point k-mesh for the density of states): 10 s on 16 vCPUs (AMD EPYC).", "r²SCAN+SOC single point with density of states (12 atoms, 135 k-points, 1,080-point k-mesh for the density of states): 37 s on 16 vCPUs (AMD EPYC).", "Together these used 26 vCPU-minutes."]}}